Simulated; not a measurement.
{"formula": "NiSc6S4", "space_group": "Cmcm", "property": "relaxed structure and formation energy", "method": {"name": "r²SCAN", "program": "dft", "known_error": "On compounds other than oxides and halides in our tests, it missed measured formation enthalpies by 0.06 eV per atom and volumes by 1.6% on average. Its competing phases and elements may have used any of our builds. Put on one zero, their energies agreed within 0.13 meV per atom in nine of ten, but about one magnetic run in fifty ended in another state."}, "notes": ["A learned potential took the relaxation's first steps, and DFT finished it. No distortion of lower symmetry was looked for, except any that an order of spins or orbitals brings, so the crystal may be unstable against one.", "The hull is built from a list of measured and predicted phases of these elements, in the same method. Most of those were relaxed by a learned potential and then loosely by DFT, which in a few left the potential's cell as it was.", "In our tests the cohesive energies of 22 transition metals missed by 0.4 eV per atom on average, and a compound carries its elements' errors in proportion.", "The states at the Fermi level are averaged over about 0.1 eV.", "A label such as Sc1 counts that element's sites, in the structure's order.", "Our list of phases has no other structure of this formula, so none was compared."], "structure": {"cell": {"a": 3.591, "b": 12.038, "c": 18.669}, "sites": [["Ni", "4c", 0, 0.1662, 0.25], ["Sc", "4a", 0, 0, 0], ["Sc", "4c", 0, 0.8217, 0.25], ["Sc", "8f", 0, 0.274, 0.0914], ["Sc", "8f", 0, 0.4417, 0.6675], ["S", "8f", 0, 0.0845, 0.6256], ["S", "8f", 0, 0.3591, 0.5395]], "relaxed_in": "r²SCAN", "before_relaxation": {"source": "a guess, made by putting other elements into another crystal's structure, and relaxing or resizing it with learned potentials", "space_group": "Cmcm", "cell": {"a": 3.601, "b": 12.067, "c": 18.728}, "sites": [["Ni", "4c", 0, 0.1655, 0.25], ["Sc", "4a", 0, 0, 0], ["Sc", "4c", 0, 0.8236, 0.25], ["Sc", "8f", 0, 0.2735, 0.0907], ["Sc", "8f", 0, 0.4421, 0.6681], ["S", "8f", 0, 0.0846, 0.6253], ["S", "8f", 0, 0.3596, 0.5397]]}}, "values": {"formation_energy_eV_per_atom": -1.633, "energy_above_hull_meV_per_atom": 3, "cohesive_energy_eV_per_atom": 5.33, "band_gap_eV": 0.0, "states_at_fermi_level_per_eV_per_atom": 0.46, "unenhanced_sommerfeld_coefficient_mJ_per_K2_per_mol_of_atoms": 1.08, "density_g_per_cm3": 3.76, "volume_Å3_per_atom": 18.34, "magnetic_order": "none", "dimensions_of_bonding": 3, "is_polar": false, "nearest_neighbours_Å": {"Sc–S": 2.56, "Ni–Sc": 2.59}, "neighbours": {"Ni": "8 Sc (2 at 2.59, 4 at 2.70 and 2 at 3.23 Å)", "Sc1": "6 S (2 at 2.56 and 4 at 2.58 Å) and 12 Sc at 3.59 to 3.71 Å [ScS₆ octahedron]", "Sc2": "2 S at 2.58 Å, 2 Ni at 2.59 Å and 8 Sc (4 at 3.51, 2 at 3.52 and 2 at 3.59 Å)", "Sc3": "5 S (2 at 2.56, 2 at 2.59 and 1 at 2.65 Å), 1 Ni at 3.23 Å and 10 Sc at 3.46 to 3.71 Å", "Sc4": "3 S (1 at 2.59 and 2 at 2.61 Å), 2 Ni at 2.70 Å and 11 Sc (1 at 3.08 and 10 at 3.46 to 3.71 Å)", "S1 and S2": "6 Sc at 2.56 to 2.65 Å"}, "shortest_distances_of_other_pairs_Å": {"Ni–Ni": 3.59}, "lowest_mixture_of_other_formulas": [{"formula": "ScS", "space_group": "P6_3/mmc", "share_of_atoms": 0.727, "formation_energy_eV_per_atom": -2.123, "structure_is_by_analogy": true}, {"formula": "Sc2Ni", "space_group": "Pnma", "share_of_atoms": 0.273, "formation_energy_eV_per_atom": -0.337, "structure_is_by_analogy": true}], "energy_above_that_mixture_meV_per_atom": 3}, "notes_on_the_results": {"notes": ["Through its 2 to 6 S, each Sc shares edges with 0 to 12 Sc, and corners with 6 to 10 Sc (Sc–S–Sc 84 to 180°). That count leaves out Ni.", "The formation energy is relative to ferromagnetic fcc Ni, hcp Sc (ferromagnetic in r²SCAN, unlike the real metal; the moments lower that metal by about 40 meV per Sc atom) and orthorhombic S₈.", "The relaxed crystal is itself among the listed phases, one built by analogy with a form of CuSc₆S₄.", "No lower state came from starting with parallel spins. The first, coarse run had moments, which died in the relaxation."]}, "run_times": {"relaxation_and_ground_state": ["The learned potential PET-OMat, first guess at the structure, which DFT may not use (22 atoms): 10 s on 4 vCPUs (AMD EPYC).", "r²SCAN single point (22 atoms, 40 k-points, spin-polarised): 57 s on 4 vCPUs (AMD EPYC).", "r²SCAN single point, 4 runs (22 atoms): from 11 s (225 k-points, light settings) to 33 s (225 k-points, spin-polarised, light settings) on 16 vCPUs (AMD EPYC), summing to 90 s.", "r²SCAN relaxation, 2 runs (22 atoms, 96 k-points, spin-polarised, 5 steps): 45 to 84 s each on 16 vCPUs (AMD EPYC).", "r²SCAN single point with band energies (22 atoms, 216 k-points, bands at 126 k-points): 23 s on 16 vCPUs (AMD EPYC).", "Together these used 69 vCPU-minutes."]}}